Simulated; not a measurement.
{"formula": "MoSbO5", "space_group": "P2_1/c", "property": "Bader charges", "method": {"name": "r²SCAN+U (U = 2.7 eV on Mo), with Bader's analysis of the density", "program": "our DFT code", "known_error": "In our tests on over 100 crystals, our DFT code's and VASP's mean charges of an element differed by 0.01 e in the median, and by about 0.3 e at most, in perchlorates, where our DFT code's match a calculation with all the electrons."}, "notes": ["Sites are numbered by element in the order of the structure's list, and are given only where an element's atoms differ by 0.05 e or more.", "A Bader charge is not an oxidation state: in a salt it's usually smaller, and in an alloy it also counts how the atoms share the space.", "Our own script averages the atoms' charges, and gives any maximum of the density on a bond between two like atoms of a non-metal or metalloid to those atoms.", "The values leave out spin–orbit coupling.", "The remaining notes are on the crystal's structure and ground state.", "The gap in r²SCAN+U may be too narrow, but a U on Mo or W can also open a gap in a crystal that is really a metal.", "r²SCAN+U can choose the wrong magnetic order, or give one to a crystal that really has none.", "A U can give moments to a compound with one d electron that really has none, as it does the metal SrVO₃, and VO₂, whose ions really pair."], "caution": "The crystal's structure or ground state is in some doubt; see the notes after the results.", "structure": {"cell": {"a": 5.192, "b": 9.807, "c": 7.261, "beta": 108.63}, "sites": [["Mo", "4e", 0.0089, 0.0061, 0.2707], ["Sb", "4e", 0.425, 0.2436, 0.1174], ["O", "4e", 0.1359, 0.1055, 0.0908], ["O", "4e", 0.1648, 0.1015, 0.5116], ["O", "4e", 0.252, 0.6352, 0.8321], ["O", "4e", 0.3173, 0.5927, 0.2866], ["O", "4e", 0.3927, 0.1913, 0.8577]], "relaxed_in": "r²SCAN+U (U = 2.7 eV on Mo)", "starting_structure": "a calculated one from the Alexandria database"}, "values": {"mean_charges_e": {"Mo": 2.68, "Sb": 3.18, "O": -1.17}, "charges_of_unlike_sites_e": {"O1": -1.17, "O2": -1.17, "O3": -1.13, "O4": -1.12, "O5": -1.28}, "mean_basin_volumes_Å3": {"Mo": 10.3, "Sb": 8.8, "O": 13.7}}, "ground_state": {"method": "r²SCAN+U", "program": "our DFT code", "energy_above_hull_meV_per_atom": 89, "magnetic_order": "antiferromagnetic"}, "notes_on_the_results": {"notes": ["The remaining notes are on the crystal's structure and ground state.", "A U works against bonds between atoms of Mo or W, and favours moments in their place. In this crystal, atoms of Mo or W have moments, and their polyhedra share edges or faces. Not all such neighbours really bond. But if these do, their moments, their couplings and the gap may be false, and a form with shorter bonds may be more stable. An oxide may also seem much more stable than it is: of 36 with such moments, the U lowered the energy above the hull in 28, and by over 100 meV per atom in 11."]}, "run_times": {"this_property": ["Our DFT code, r²SCAN+U single point with Bader charges (56 atoms, 60 k-points, spin-polarised): 2.4 min on 16 vCPUs (AMD EPYC)."]}}